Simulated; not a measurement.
{"series": "About 7.5 foreign atoms per nm² between two crystals of Rh2Si-terminated RhSi(101)", "what_changes": "their element", "about": "These values are gathered from the members' own records, and the series may have further members that aren't given here. A pair of members is compared in the methods that have both. The methods disagree on it if two put it in opposite orders, each by more than any stated margin, and it's otherwise too close to tell if one is within that margin. Signs are counted likewise. A percentage is null where the mean size is within the margin. Agreement between methods doesn't show that they're right.", "quantities": [{"quantity": "the specific resistance at 300 K, in fΩ m²", "methods_and_checks": ["Landauer transmission at zero bias between perfect leads, by plane-wave DFT, with every method on one structure. The value is 1/G − (1/G₁ + 1/G₂)/2, where G₁ and G₂ are the ballistic conductances of the two leads alone. A join with foreign atoms is in the lowest form that was found with the conductors' faces free to rearrange, and not as a process would leave it. Leads of one conductor are aligned or twinned, so their clean join has no ordinary grain boundary and little or no resistance, whereas two conductors' has its own. Its values can differ twofold between nearly tied forms, or between repeats. This method missed its lab check. On sharp joins of 27 pairs of elemental metals, the main method differed from the resistances measured in cold, mostly sputtered multilayers by a factor of 1.8 on average, with 16 too high, and several off by over threefold. A magnet counted by a quarter of the sum of its two spins' resistances. Without the 4 pairs that mix most in those samples the mean factor was 1.6. Where two pairs' measurements differ by over 75%, it ordered them rightly 83% of the time. Through a layer of h-BN it was many orders of magnitude under the one measurement, whose transferred sheet may not have been in clean contact. We found no usable measurement for a conducting liner, a residue or a compound's join."], "members": [{"member": "Cl", "note": "It has 7.7 per nm². From the bottom up, the repeat's layers of atoms around the Cl are 6 Rh + 6 Si (over 0.8 Å) / 6 Rh + 6 Si (over 0.8 Å) / 1 Rh / 6 Cl + 2 Si (over 0.8 Å) / 1 Rh / 6 Rh + 6 Si (over 0.6 Å) / 6 Rh + 6 Si (over 0.8 Å), with 2.0, 1.7, 1.0, 1.3, 1.5 and 2.0 Å between their mean heights. The plane there that the fewest bonds between the leads' atoms cross has 12% as many as in the lower crystal, counting a bond as fading from 2.48 to 2.77 Å. In r²SCAN, PBEsol and LAK: a crystal has few channels. Other forms, in r²SCAN: 11.2 (0.00 J/m² higher) and 8.88 (0.02 J/m² higher).", "r²SCAN": 13.5, "PBEsol": 12.8, "LAK": 14.8}, {"member": "O", "note": "It has 7.7 per nm². The given form has as many of the conductor's atoms as two perfect faces. From the bottom up, the repeat's layers of atoms around the O are 6 Rh + 6 Si (over 0.9 Å) / 3 Si + 1 Rh / 11 Rh + 9 Si + 6 O (over 3.7 Å) / 6 Rh + 6 Si (over 0.7 Å), with 1.4, 2.4 and 3.3 Å between their mean heights. The plane there that the fewest bonds between the leads' atoms cross has 54% as many as in the lower crystal, counting a bond as fading from 2.48 to 2.77 Å. In r²SCAN, PBEsol and LAK: a crystal's potential in the slab strays from its bulk's by over 0.15 eV somewhere, so the slab may be too short. In r²SCAN, PBEsol and LAK: a crystal has few channels. Other forms, in r²SCAN: 7.42 (0.07 J/m² higher).", "r²SCAN": 8.54, "PBEsol": 8.77, "LAK": 8.64}], "agreement": {"margin": 0.02, "all methods": {"on_each_member's_sign": {"agree": 2, "disagree": 0}, "on_each_pair's_order": {"agree": 1, "disagree": 0}}, "PBEsol against r²SCAN": {"on_each_member's_sign": {"agree": 2, "disagree": 0}, "on_each_pair's_order": {"agree": 1, "disagree": 0}, "mean_difference": -0.235, "mean_absolute_difference_as_percent_of_the_mean_size": 4.2, "mean_absolute_difference_in_changes_between_members_as_percent_of_their_mean_size": 18.7}, "LAK against r²SCAN": {"on_each_member's_sign": {"agree": 2, "disagree": 0}, "on_each_pair's_order": {"agree": 1, "disagree": 0}, "mean_difference": 0.7, "mean_absolute_difference_as_percent_of_the_mean_size": 6.4, "mean_absolute_difference_in_changes_between_members_as_percent_of_their_mean_size": 24.2}}}, {"quantity": "the least work of separation that was found, with the foreign atoms free to take either face, in J/m²", "methods_and_checks": ["Plane-wave DFT, at 0 K, with the other methods as single points. A join with foreign atoms is in the lowest form that was found with the conductors' faces free to rearrange, and not as a process would leave it. Leads of one conductor are aligned or twinned, so their clean join has no ordinary grain boundary and little or no resistance, whereas two conductors' has its own. Its values can differ twofold between nearly tied forms, or between repeats. The work of separation is the least that was found for a cut at the join, with the foreign atoms free to take any place on either face, so a fast crack may need more. The leads' atoms only relax after each such move, though that can rebuild a face. None comes from or goes to the bulk on parting, so the faces keep any vacancies of the join. Works of adhesion missed our lab check, on 12 similar pairs, nearly all with Cu. Clean cells at 0 K differed from the measurements, most of which were made hot, by 99% of their size on average (10 too high)."], "members": [{"member": "Cl", "note": "It has 7.7 per nm². From the bottom up, the repeat's layers of atoms around the Cl are 6 Rh + 6 Si (over 0.8 Å) / 6 Rh + 6 Si (over 0.8 Å) / 1 Rh / 6 Cl + 2 Si (over 0.8 Å) / 1 Rh / 6 Rh + 6 Si (over 0.6 Å) / 6 Rh + 6 Si (over 0.8 Å), with 2.0, 1.7, 1.0, 1.3, 1.5 and 2.0 Å between their mean heights. The plane there that the fewest bonds between the leads' atoms cross has 12% as many as in the lower crystal, counting a bond as fading from 2.48 to 2.77 Å. On parting, 2 Si + 1 Rh of the leads moved by over 1 Å (up to 2.8), and the work includes whatever that rebuilding gains. A small or negative work, as in RPBE, is unsure, since these methods have no long-range dispersion and only r²SCAN relaxed the gap.", "r²SCAN": 0.5, "PBEsol": 0.59, "RPBE": 0.01}, {"member": "O", "note": "It has 7.7 per nm². The given form has as many of the conductor's atoms as two perfect faces. From the bottom up, the repeat's layers of atoms around the O are 6 Rh + 6 Si (over 0.9 Å) / 3 Si + 1 Rh / 11 Rh + 9 Si + 6 O (over 3.7 Å) / 6 Rh + 6 Si (over 0.7 Å), with 1.4, 2.4 and 3.3 Å between their mean heights. The plane there that the fewest bonds between the leads' atoms cross has 54% as many as in the lower crystal, counting a bond as fading from 2.48 to 2.77 Å.", "r²SCAN": 2.62, "PBEsol": 2.79, "RPBE": 1.92}], "agreement": {"margin": 0.05, "all methods": {"on_each_member's_sign": {"agree": 1, "disagree": 0, "too_close_to_tell": 1}, "on_each_pair's_order": {"agree": 1, "disagree": 0}}, "PBEsol against r²SCAN": {"on_each_member's_sign": {"agree": 2, "disagree": 0}, "on_each_pair's_order": {"agree": 1, "disagree": 0}, "mean_difference": 0.13, "mean_absolute_difference_as_percent_of_the_mean_size": 8.3, "mean_absolute_difference_in_changes_between_members_as_percent_of_their_mean_size": 3.8}, "RPBE against r²SCAN": {"on_each_member's_sign": {"agree": 1, "disagree": 0, "too_close_to_tell": 1}, "on_each_pair's_order": {"agree": 1, "disagree": 0}, "mean_difference": -0.595, "mean_absolute_difference_as_percent_of_the_mean_size": 38.1, "mean_absolute_difference_in_changes_between_members_as_percent_of_their_mean_size": 9.9}}}]}